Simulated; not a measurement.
{"formula": "MnTeSe4", "space_group": "C2/m", "property": "orbital make-up of the electronic states", "method": {"name": "r²SCAN+rVV10, with Löwdin's projections of the states", "program": "our DFT code", "known_error": "In our tests on 61 crystals, our DFT code and VASP agreed within 0.05 eV on a centre and 1 point on a share nine times in ten, but another choice of orbitals often changes a share by 10 to 60% of itself, and typically moves a centre by 0.1 eV, or by 0.3 for an early metal's d and 0.7 for a metal's p."}, "notes": ["Our DFT code projects the states on free atoms' orbitals, made orthogonal by Löwdin's method, and our own script averages over energy, so counts and shares are approximate.", "A shell's centre is the mean energy of the middle 80% of its filled states, over all its element's atoms, and its marks are the means around their 10% and 90% points. Its count includes its share of the bonds, so a formally empty shell has one too.", "Energies are from the Fermi level, and states are counted down to −12 eV, or −17 for Te 5s, Te 5p and Se 4p. A shell may have gaps between its marks, so its centre is a mean and needn't be a level. Weight in a distant band can pull a mark far out, and the centre too.", "Densities of states are of both spins, and are converged to about 5%, except beside narrow peaks and in dips. Those at the Fermi level are averaged over about 0.1 eV, so beside a steep edge they take in its tail.", "The rest of the states lies in shells that aren't named, such as most elements' outer s, or in no orbital, as between the atoms. Most metals' empty p shells aren't projected on, so their neighbours' counts and shares take in part of that weight.", "These states are calculated without spin–orbit coupling, which would split Se 4p and Te 5p.", "The remaining notes are on the crystal's structure and ground state.", "Without a U, r²SCAN+rVV10 can turn an insulating sulfide or selenide with moments into a metal, as r²SCAN did GaV₄S₈ in our tests, though most such metals had no gap in HSE06 either.", "r²SCAN+rVV10 can give a metal moments that are too large, or that the real one lacks, and can choose the wrong order."], "caution": "The crystal's structure or ground state is in some doubt; see the notes after the results.", "values": {"filled_shells": {"Mn 3d": {"electrons_per_atom": 5.3, "centre_eV": -3.64, "lower_mark_eV": -4.8, "upper_mark_eV": -2.1}, "Te 5s": {"electrons_per_atom": 1.9, "centre_eV": -11.86, "lower_mark_eV": -15.4, "upper_mark_eV": -3.4}, "Te 5p": {"electrons_per_atom": 3.2, "centre_eV": null, "lower_mark_eV": null, "upper_mark_eV": -2.7}, "Se 4p": {"electrons_per_atom": 4.4, "centre_eV": -3.07, "lower_mark_eV": -5.6, "upper_mark_eV": -1.0}}, "states_at_the_fermi_level_per_eV_per_atom": 0.23, "mean_states_per_eV_per_atom_in_ranges_from_the_fermi_level": {"−1.5 to 0 eV": 0.44, "−0.3 to 0 eV": 0.24, "0 to 0.3 eV": 0.28, "0 to 1.5 eV": 0.52}, "shares_at_the_fermi_level_percent": {"Se 4p": 70, "Mn 3d": 19, "Te 5s": 4, "Te 5p": 3, "the rest": 4}, "states_at_the_fermi_level_per_eV_per_atom_of_its_element": {"Mn 3d": 0.27, "Te 5s": 0.059, "Te 5p": 0.043, "Se 4p": 0.24}}, "structure": {"cell": {"a": 12.159, "b": 3.732, "c": 6.569, "beta": 100.35}, "sites": [["Mn", "2a", 0, 0, 0], ["Te", "2d", 0, 0.5, 0.5], ["Se", "4i", 0.1311, 0, 0.342], ["Se", "4i", 0.3789, 0, 0.1]], "relaxed_in": "r²SCAN+rVV10", "starting_structure": "a calculated one from the Open Quantum Materials Database"}, "ground_state": {"method": "r²SCAN+rVV10", "program": "our DFT code", "energy_above_hull_meV_per_atom": 52, "magnetic_order": "ferromagnetic", "kind_of_order_is_decided_in_this_method": false}, "notes_on_the_results": {"notes": ["Part of Te 5p lies far down, among the s bands, which pull its lower mark down to −11.4 eV, and can pull its centre too, which comes out at −5.35 eV, so neither is given as a value.", "Within 1.5 eV of the Fermi level the density of states, per eV and atom and averaged over about 0.1 eV, is highest (1.05) at +1.45 eV. Within 1.5 eV of the Fermi level it is lowest (0.21) at −0.05 eV.", "The remaining notes are on the crystal's structure and ground state.", "The crystal's relaxation began in space group P-1 with 6 atoms in the primitive cell, and ended within 0.03 Å of the higher symmetry of space group C2/m.", "The magnetic order is undecided, since the lowest states are too close to rank with confidence."]}, "run_times": {"this_property": ["Our DFT code, r²SCAN+rVV10 single point with density of states (6 atoms, 360 k-points, 1,980-point k-mesh for the density of states, spin-polarised): 97 s on 16 vCPUs (AMD EPYC)."]}}